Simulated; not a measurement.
{"formula": "V2O5", "space_group": "P-1", "property": "dielectric response", "method": {"name": "r²SCAN perturbation theory, at 0 K", "program": "dft", "known_error": "In our tests against measurements, in r²SCAN, electronic permittivities under 5, in transition metals' compounds, were typically 10% off (4 crystals), and static ones over 40 were from 6 to 130% too high, the largest worst (8, mostly measured at room temperature)."}, "notes": ["The indices and the reflectance, at normal incidence, hold well below the gap and above the vibrations, and the polarisability is by Clausius and Mossotti's relation. A single permittivity is a mean over directions, and the single index and the reflectance follow from the mean electronic permittivity. The principal indices are listed lowest first, and the birefringence is their spread.", "Tensors have x along a and y in the plane of a and b, and a Born tensor is that of the atom at its site's listed position, with a row for each direction of the field. An element's sites are numbered in the structure's order.", "The listed frequencies are harmonic, at Γ and transverse, with each degenerate set given once. Stability away from Γ wasn't calculated.", "The remaining notes are on the crystal's structure and ground state.", "A crystal with this formula and space group has been made, but this one began from another, predicted structure, and needn't have the same arrangement of atoms.", "In our tests on thirteen oxides of pentavalent V, the gap in r²SCAN was from 13% narrower than the measured one to 30% wider, and more often wider."], "caution": "The crystal's structure or ground state is in some doubt; see the notes after the results.", "structure": {"cell": {"a": 5.143, "b": 5.467, "c": 6.927, "alpha": 101.28, "beta": 93.96, "gamma": 89.91}, "sites": [["V", "2i", -0.0011, 0.4672, 0.3023], ["V", "2i", 0.2831, 0.1378, 0.0237], ["O", "2i", 0.0463, 0.8349, 0.8626], ["O", "2i", 0.1124, 0.3063, 0.7997], ["O", "2i", 0.2173, 0.5778, 0.522], ["O", "2i", 0.3458, 0.413, 0.1658], ["O", "2i", 0.4568, 0.9364, 0.1495]], "relaxed_in": "r²SCAN", "starting_structure": "a calculated one from the Open Quantum Materials Database"}, "values": {"static_permittivity": 45.3, "electronic_permittivity": 4.77, "ionic_permittivity": 40.5, "refractive_index": 2.18, "principal_refractive_indices": [1.842, 2.168, 2.495], "birefringence": 0.653, "reflectance_below_the_gap": 0.138, "electronic_polarisability_Å3_per_formula_unit": 12.7, "static_permittivity_tensor": [[36.9, -34.4, -30.8], [-34.4, 44.3, 31.8], [-30.8, 31.8, 54.7]], "electronic_permittivity_tensor": [[4.37, -1.13, -0.56], [-1.13, 4.72, 0.48], [-0.56, 0.48, 5.23]], "born_charges_e": [{"site": "V1", "mean": 4.9, "tensor": [[2.76, -0.93, -1.33], [-0.89, 4.12, 1.08], [-1.07, 0.15, 7.82]]}, {"site": "V2", "mean": 5.59, "tensor": [[6.17, -2.47, -0.38], [-2.51, 6.34, 0.45], [-0.61, 1.27, 4.26]]}, {"site": "O1", "mean": -2.61, "tensor": [[-2.42, 0.07, 0.59], [0.09, -2.71, -1.73], [0.66, -2.03, -2.71]]}, {"site": "O2", "mean": -2.06, "tensor": [[-1.1, 1.04, -0.73], [1.24, -3.16, 1.8], [-0.75, 2.0, -1.92]]}, {"site": "O3", "mean": -1.9, "tensor": [[-0.93, -0.26, 0.64], [-0.24, -0.3, -0.47], [0.39, 0.19, -4.47]]}, {"site": "O4", "mean": -1.84, "tensor": [[-1.23, 0.82, 0.94], [0.46, -2.17, -1.32], [0.82, -1.4, -2.13]]}, {"site": "O5", "mean": -2.07, "tensor": [[-3.25, 1.72, 0.26], [1.85, -2.12, 0.18], [0.56, -0.18, -0.84]]}], "infrared_active_frequencies_cm-1": [79, 147, 165, 217, 259, 280, 322, 329, 386, 405, 437, 587, 622, 658, 701, 731, 911, 958], "permittivity_that_each_adds": [18.2, 5.22, 6.88, 1.53, 4.84, 0.07, 0.45, 0.65, 0.48, 0.09, 0.42, 0.62, 0.17, 0.16, 0.46, 0.14, 0.07, 0.14], "other_optical_frequencies_cm-1": [105, 130, 140, 157, 178, 188, 268, 306, 335, 353, 379, 420, 450, 507, 512, 574, 722, 774, 790, 903, 979], "highest_polar_longitudinal_frequency_cm-1": 1038}, "measured": ["Measured on V2O5 (Pmmn): electronic permittivity 4.", "Measured on V2O5 (Pmmn): highest zone-centre phonon 992 cm⁻¹ (Raman spectroscopy).", "Measured on V2O5 (layered V2O5 (PDF 41-1426), Pmmn): highest zone-centre phonon 996 cm⁻¹ (powder, operando Raman spectroscopy).", "Measured on V2O5 (Pmmn): refractive index 2.42.", "Measured on V2O5 (Pmmn): static permittivity 13.8.", "Measured on V2O5 (Pmmn): static permittivity 14."], "ground_state": {"method": "r²SCAN", "program": "dft", "energy_above_hull_meV_per_atom": 100, "magnetic_order": "none"}, "notes_on_the_results": {"notes": ["Of the 40.5 that the ions add to the mean permittivity, 18.2 comes from the vibration at 79 cm⁻¹ (kinetic energy 55% V and 45% O), 6.88 from that at 165 cm⁻¹ (83% O and 17% V) and 5.22 from that at 147 cm⁻¹ (64% V and 36% O). The polar vibrations' mean frequency, weighted by what each adds and taken over inverse squares, is 107 cm⁻¹.", "The lowest optical vibration's kinetic energy is 55% V and 45% O, and the highest one's 77% O and 23% V.", "The structure's symmetry forbids piezoelectricity.", "The remaining notes are on the crystal's structure and ground state.", "The crystal lies 100 meV per atom above another structure of this formula, one from our own calculations in space group P4/n.", "Another structure of this formula, a measured one (COD 2020756) in space group Pmmn, lies 88 meV per atom below the crystal."]}, "run_times": {"this_property": ["r²SCAN DFPT Γ-point phonons, permittivity and Born charges with their ground state (14 atoms, 80 k-points, further k-points of its own for the field's response): 50 s on 16 vCPUs (Intel Xeon).", "r²SCAN DFPT Γ-point phonons with their ground state (14 atoms, 300 k-points): 1.9 min on 16 vCPUs (Intel Xeon).", "Together these used 43 vCPU-minutes."]}}